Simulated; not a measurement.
{"material": "amorphous Al₀.₅Hf₀.₅O₁.₀₇N₀.₄₆ on 4H-SiC", "family": "amorphous insulators on GaN and silicon carbide", "design": {"channel": "4H-SiC", "host": "Hf", "guest": "Al", "share": 0.5, "nitrogen": 0.3}, "what": "one cell of amorphous Al₀.₅Hf₀.₅O₁.₀₇N₀.₄₆", "formula": "Al22Hf22N20O47", "method": "Quenched from the melt with the learned potential PET-MAD, which also gave the vibrations, and relaxed with its cell in r²SCAN (our DFT code). The gap with vibrations is from one snapshot, so its difference from the gap at rest is noisy. A gap is at Γ. It passes over one filled level for every 20 anions, and up to as many empty ones that are spread over fewer than ten atoms. The optical permittivity is from r²SCAN in VASP.", "check_against_measurements": {"summary": "Barriers for holes were compared with 18 photoemission values from three groups, mostly of simple oxides on GaN. A change of insulator within one group's values was 0.63 eV off, against 1.03 eV for predicting no change, but among the metal oxides alone it was hardly better than predicting no change. Barriers for electrons failed the same check (1.6 eV off, no better than no change), and oxynitrides, the interface's own dipole and the other properties are unchecked.", "properties": {"barrier for holes": {"bar": "missed, with an error in a change of 0.63 eV, where 0.5 was allowed and predicting no change gives 1.03", "least_change_taken_as_resolved": "0.65 eV"}}, "failed": {"barrier for electrons": "an error in a change of 1.63 eV, against a bar of 0.50 and 1.60 for predicting no change"}}, "known_limit": "Against 12 measured cases on GaN and SiC, ten of this method's conduction edges were within about 0.8 eV, as often high as low. MgO's was about 3 eV too low, and that of an oxide of Al and Ti 1.5 eV too high. So a change in the barrier for electrons between insulators was no better than predicting none.", "caveats": ["By our own rule, a cell is partly crystallised if its cations' strongest Bragg peak is over half a perfect crystal's. Glassy ones have 0.15 to 0.4 of it, and some lie between.", "The hybrid's gaps of these glasses can miss those of real films by about 2 eV either way. Silica's is 9.9 eV against a measured 8.9 (Afanas'ev and Stesmans, 2000), and MgO's barriers on GaN are 2.3 eV for holes and 0.1 for electrons, against a measured 1.2 and 2.8 (Supardan and colleagues, 2019)."], "quench_ps": 13.8, "partly_crystallised": false, "density_g_cm3": 6.978, "optical_permittivity_zz": 4.307, "gap_ev": {"r2scan": 3.679, "hse06": 4.563, "dielectric_dependent_pbe0": 5.165, "dielectric_dependent_pbe0_with_vibrations": 4.804}, "cations": {"Al": {"anions_around": 4.273, "median_bond_angstrom": 1.827}, "Hf": {"anions_around": 6.227, "median_bond_angstrom": 2.14}}, "largest_force_left_ev_angstrom": 0.044, "structure_from_learned_potential": {"lattice_angstrom": [[11.003, 0.0, 0.0], [0.0, 11.003, 0.0], [0.0, 0.0, 11.003]], "sites_fractional": [["O", 0.8437, 0.754, 0.7002], ["O", 0.5554, 0.0184, 0.2508], ["O", 0.1181, 0.2712, 0.415], ["N", 0.5081, 0.2658, 0.1168], ["Al", 0.8994, 0.1014, 0.1013], ["Al", 0.8634, 0.7091, 0.1439], ["Al", 0.5275, 0.7416, 0.4878], ["Hf", 0.1165, 0.4129, 0.699], ["N", 0.224, 0.2803, 0.1148], ["O", 0.4262, 0.8556, 0.5755], ["N", 0.7096, 0.2426, 0.8873], ["Hf", 0.6744, 0.3474, 0.5581], ["Hf", 0.9425, 0.5424, 0.4014], ["O", 0.3164, 0.057, 0.1393], ["O", 0.1921, 0.3338, 0.8479], ["Hf", 0.8458, 0.9107, 0.8162], ["Al", 0.0108, 0.0431, 0.3462], ["O", 0.4966, 0.6297, 0.84], ["O", 0.7822, 0.446, 0.4393], ["Al", 0.5723, 0.244, 0.7819], ["O", 0.9488, 0.3834, 0.2618], ["Al", 0.4569, 0.4663, 0.8309], ["O", 0.0616, 0.2369, 0.6686], ["Al", 0.5085, 0.3394, 0.356], ["O", 0.3378, 0.4962, 0.9638], ["N", 0.3553, 0.2717, 0.3305], ["Al", 0.9545, 0.3638, 0.0974], ["O", 0.3819, 0.8426, 0.0931], ["O", 0.2526, 0.484, 0.4423], ["N", 0.0871, 0.6208, 0.297], ["O", 0.0097, 0.4329, 0.5406], ["O", 0.2774, 0.3194, 0.6128], ["N", 0.8229, 0.2475, 0.623], ["Al", 0.3672, 0.2063, 0.1736], ["O", 0.9949, 0.8063, 0.154], ["O", 0.6036, 0.4081, 0.7232], ["N", 0.6951, 0.82, 0.8803], ["O", 0.9198, 0.1431, 0.439], ["O", 0.7957, 0.4067, 0.0786], ["Hf", 0.8923, 0.2325, 0.8001], ["Hf", 0.4085, 0.9242, 0.2639], ["Hf", 0.6377, 0.157, 0.0474], ["O", 0.4283, 0.3066, 0.8249], ["Hf", 0.3696, 0.694, 0.9906], ["O", 0.3394, 0.5212, 0.7118], ["O", 0.8112, 0.9942, 0.0064], ["O", 0.0647, 0.5886, 0.7792], ["N", 0.7642, 0.1663, 0.1871], ["Hf", 0.8198, 0.8358, 0.5007], ["N", 0.0395, 0.0667, 0.1823], ["Hf", 0.6187, 0.662, 0.2514], ["Al", 0.9573, 0.5369, 0.9012], ["Hf", 0.2932, 0.1924, 0.7804], ["O", 0.9642, 0.3956, 0.8144], ["N", 0.2095, 0.067, 0.9123], ["O", 0.582, 0.715, 0.6425], ["O", 0.9504, 0.6828, 0.5191], ["Hf", 0.2959, 0.6436, 0.3576], ["Al", 0.2066, 0.395, 0.9926], ["O", 0.2196, 0.8217, 0.352], ["Hf", 0.202, 0.3765, 0.2907], ["Al", 0.0981, 0.9859, 0.8111], ["Al", 0.7168, 0.4095, 0.9361], ["O", 0.5675, 0.45, 0.9578], ["N", 0.0641, 0.4752, 0.0362], ["O", 0.8119, 0.9715, 0.6413], ["Hf", 0.2382, 0.9126, 0.5294], ["O", 0.5168, 0.6403, 0.0961], ["N", 0.0212, 0.8423, 0.8566], ["N", 0.5837, 0.4713, 0.2641], ["Hf", 0.2663, 0.1784, 0.4757], ["Al", 0.3631, 0.4616, 0.5606], ["O", 0.7213, 0.7857, 0.1429], ["O", 0.6806, 0.7397, 0.4248], ["Al", 0.6856, 0.8895, 0.0263], ["O", 0.5628, 0.9916, 0.0191], ["O", 0.5845, 0.1783, 0.6291], ["O", 0.7163, 0.0051, 0.4431], ["Al", 0.0596, 0.7926, 0.3048], ["Al", 0.9844, 0.2671, 0.5252], ["Hf", 0.0429, 0.7405, 0.6824], ["Al", 0.044, 0.7742, 0.0017], ["Al", 0.8004, 0.1012, 0.5438], ["Al", 0.6726, 0.0998, 0.3192], ["N", 0.465, 0.7517, 0.3257], ["N", 0.3498, 0.8178, 0.8478], ["N", 0.2972, 0.5315, 0.2018], ["Hf", 0.4692, 0.4552, 0.1122], ["Al", 0.1625, 0.1188, 0.0819], ["O", 0.4127, 0.6236, 0.5132], ["N", 0.4631, 0.0827, 0.8174], ["Hf", 0.6837, 0.6708, 0.7878], ["N", 0.9522, 0.8881, 0.3882], ["N", 0.6479, 0.2514, 0.3871], ["O", 0.215, 0.7321, 0.6053], ["O", 0.9546, 0.2271, 0.0089], ["Al", 0.1425, 0.5856, 0.1401], ["Hf", 0.7517, 0.3626, 0.2668], ["O", 0.922, 0.6649, 0.0005], ["O", 0.497, 0.3985, 0.5042], ["O", 0.183, 0.7018, 0.0348], ["Hf", 0.4803, 0.0276, 0.6459], ["O", 0.1031, 0.9246, 0.6584], ["O", 0.9568, 0.0664, 0.8156], ["Hf", 0.3804, 0.9717, 0.9495], ["Hf", 0.3908, 0.7066, 0.6987], ["O", 0.3706, 0.0211, 0.4176], ["O", 0.7893, 0.5346, 0.8625], ["O", 0.8191, 0.6093, 0.2608], ["O", 0.1448, 0.0441, 0.4388], ["N", 0.3041, 0.0727, 0.6328]]}, "structure_after_r2scan": {"lattice_angstrom": [[10.787, -0.259, 0.113], [-0.259, 11.239, -0.16], [0.113, -0.16, 10.908]], "sites_fractional": [["O", 0.846, 0.7486, 0.7033], ["O", 0.5646, 0.0205, 0.2369], ["O", 0.1095, 0.2636, 0.4127], ["N", 0.5146, 0.2658, 0.1069], ["Al", 0.8997, 0.1035, 0.1062], ["Al", 0.8664, 0.7108, 0.1502], ["Al", 0.5283, 0.7494, 0.4899], ["Hf", 0.1227, 0.4116, 0.7006], ["N", 0.2295, 0.2766, 0.1092], ["O", 0.4276, 0.8611, 0.5752], ["N", 0.7074, 0.2427, 0.8854], ["Hf", 0.6701, 0.3571, 0.5682], ["Hf", 0.952, 0.538, 0.4058], ["O", 0.318, 0.0558, 0.138], ["O", 0.1934, 0.3251, 0.8441], ["Hf", 0.8405, 0.9013, 0.819], ["Al", 0.0071, 0.0369, 0.3471], ["O", 0.489, 0.6319, 0.8402], ["O", 0.785, 0.4499, 0.4426], ["Al", 0.5641, 0.2136, 0.7953], ["O", 0.9619, 0.3879, 0.2621], ["Al", 0.4628, 0.468, 0.8237], ["O", 0.0566, 0.2352, 0.6653], ["Al", 0.5031, 0.3512, 0.3594], ["O", 0.3408, 0.4919, 0.9614], ["N", 0.3514, 0.2747, 0.3271], ["Al", 0.9544, 0.3596, 0.0958], ["O", 0.3958, 0.8447, 0.0892], ["O", 0.2448, 0.4839, 0.4395], ["N", 0.0904, 0.6311, 0.2978], ["O", 0.0106, 0.4294, 0.5432], ["O", 0.2748, 0.3217, 0.6069], ["N", 0.8169, 0.2454, 0.6242], ["Al", 0.3705, 0.2057, 0.1707], ["O", 0.0014, 0.8118, 0.1566], ["O", 0.6099, 0.4668, 0.7134], ["N", 0.6984, 0.8005, 0.8923], ["O", 0.9092, 0.1288, 0.4416], ["O", 0.7976, 0.4036, 0.0782], ["Hf", 0.8978, 0.2266, 0.7997], ["Hf", 0.4107, 0.9221, 0.2613], ["Hf", 0.6443, 0.153, 0.0529], ["O", 0.4382, 0.3088, 0.8145], ["Hf", 0.3742, 0.6924, 0.9903], ["O", 0.326, 0.5227, 0.7093], ["O", 0.8078, 0.9957, 0.0121], ["O", 0.0708, 0.5862, 0.7833], ["N", 0.7688, 0.1753, 0.1958], ["Hf", 0.8311, 0.8145, 0.5139], ["N", 0.0388, 0.0689, 0.1841], ["Hf", 0.6183, 0.6624, 0.2523], ["Al", 0.9626, 0.5318, 0.9066], ["Hf", 0.2964, 0.188, 0.7762], ["O", 0.9664, 0.3908, 0.8192], ["N", 0.2123, 0.0655, 0.9099], ["O", 0.5824, 0.7247, 0.6461], ["O", 0.9571, 0.6777, 0.5256], ["Hf", 0.2929, 0.6438, 0.3578], ["Al", 0.2086, 0.3882, 0.9898], ["O", 0.2283, 0.8295, 0.347], ["Hf", 0.1946, 0.3701, 0.2862], ["Al", 0.0938, 0.9832, 0.8144], ["Al", 0.7202, 0.4078, 0.9346], ["O", 0.572, 0.4561, 0.9534], ["N", 0.0691, 0.4682, 0.0351], ["O", 0.8018, 0.9596, 0.6371], ["Hf", 0.2349, 0.9166, 0.5294], ["O", 0.5164, 0.6368, 0.0985], ["N", 0.0192, 0.8403, 0.8645], ["N", 0.58, 0.4747, 0.2629], ["Hf", 0.2602, 0.1819, 0.4736], ["Al", 0.3578, 0.4679, 0.5562], ["O", 0.725, 0.7865, 0.1492], ["O", 0.683, 0.7441, 0.4261], ["Al", 0.6816, 0.8856, 0.0332], ["O", 0.567, 0.9916, 0.0024], ["O", 0.5727, 0.2055, 0.6318], ["O", 0.6578, 0.0375, 0.4714], ["Al", 0.0652, 0.7951, 0.3046], ["Al", 0.9749, 0.2636, 0.5258], ["Hf", 0.0489, 0.7339, 0.6924], ["Al", 0.0514, 0.7711, 0.0052], ["Al", 0.7901, 0.0941, 0.5532], ["Al", 0.663, 0.1154, 0.3267], ["N", 0.4666, 0.758, 0.3256], ["N", 0.3417, 0.8125, 0.8489], ["N", 0.293, 0.5267, 0.203], ["Hf", 0.4674, 0.4519, 0.108], ["Al", 0.1662, 0.1139, 0.08], ["O", 0.4131, 0.6263, 0.5102], ["N", 0.4638, 0.0742, 0.7978], ["Hf", 0.6809, 0.6529, 0.7845], ["N", 0.952, 0.8818, 0.3923], ["N", 0.6385, 0.2664, 0.3855], ["O", 0.2149, 0.7339, 0.5983], ["O", 0.9528, 0.2237, 0.0079], ["Al", 0.1418, 0.5819, 0.1405], ["Hf", 0.7478, 0.3719, 0.2683], ["O", 0.9334, 0.6549, 0.0126], ["O", 0.4953, 0.4084, 0.5083], ["O", 0.1875, 0.6976, 0.0382], ["Hf", 0.487, 0.0407, 0.6004], ["O", 0.0987, 0.9187, 0.6606], ["O", 0.9531, 0.0605, 0.8138], ["Hf", 0.3832, 0.9688, 0.9393], ["Hf", 0.3901, 0.7091, 0.6986], ["O", 0.3874, 0.0304, 0.4215], ["O", 0.798, 0.5326, 0.8637], ["O", 0.8207, 0.6083, 0.264], ["O", 0.1465, 0.0394, 0.4326], ["N", 0.2989, 0.0774, 0.624]]}, "run_times": ["r²SCAN and HSE06 on the channel's crystal in our DFT code (8 atoms): 8 s on 16 vCPUs (Intel Xeon).", "melt, quench and vibrations of the glass with PET-MAD, 6 runs (111 atoms): 2,237 to 5,123 s each on 4 vCPUs (AMD EPYC).", "r²SCAN relaxation of the glass in our DFT code, 6 runs (111 atoms): 168 to 415 s each on 16 vCPUs (AMD EPYC, Intel Xeon).", "levels of the glass in our DFT code, once with HSE06 and twice with dielectric-dependent PBE0, 6 runs (111 atoms): 306 to 1,129 s each on 16 vCPUs (AMD EPYC, Intel Xeon).", "melt and quench of the insulator on the channel with PET-MAD, 10 runs (284 atoms): 829 to 1,702 s each on 16 vCPUs (AMD EPYC, Intel Xeon).", "r²SCAN relaxation of the stack in our DFT code, 10 runs (380 atoms): 217 to 517 s each on 16 vCPUs (Intel Xeon)."]}